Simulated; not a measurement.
{"formula": "Si", "space_group": "Fd-3m", "property": "point defect", "of": {"defect": "Se on Si's site"}, "method": {"name": "DD-RSH-CAM supercell at one k-point, with the atoms relaxed from where r²SCAN left them after a search in PBEsol, and corrected for its size, with r²SCAN's changes of energy in a larger supercell of 128 atoms", "program": "VASP 6.6.1, with our DFT code for the band gap and the permittivities, our DFT code for the step to the valence-band top, and pydefect 0.10.1 for the correction", "known_error": "This sort of defect wasn't checked systematically, but donors' levels deeper than 0.1 eV were 0.4 eV from measured ones on average, and anion vacancies' 0.2 eV; those tests had no larger supercell and no relaxation in the hybrid. This method failed a later check on impurities in Si. It missed 2 of 9 measured levels, and we allowed at most a fifth. With each missed one put at a band edge, it was off by 11% of the gap on average, and a guess of mid-gap by 25%. That leaves out 24 more, which it hadn't settled or hadn't been run for. Any check of this hybrid's levels against measurement, here or in the notes, used r²SCAN's step from the supercell's highest filled level to the valence-band top. None was repeated with the hybrid's own step, which is used here. That step is calculated in our DFT code, and is taken to be the same in VASP."}, "notes": ["Charges from +2 to 0 were calculated, in a supercell of 54 atoms whose images lie 11.5 Å apart. There, at one mean-value k-point, away from Γ, VASP relaxed eight defect structures with PBEsol, and then, with r²SCAN, the best at each charge that the defect held. A relaxation stops, often at its first step in the second functional, once it is predicted to gain under 4 meV more in the first or 8 meV in the second, and that gain is counted. One that runs out of steps may have up to 50 meV left. The size correction (after Kumagai and Oba) uses a static permittivity of 11.7.", "Only the nearest neighbours are listed, so longer bonds may be left out."], "caution": "Some of these results are doubtful; see the notes after them.", "values": {"host_band_gap_eV": 1.08, "stable_charges": [2, 1, 0], "further_charges_may_be_stable": true, "transition_levels": [{"charges": "+2/+1", "above_valence_band_eV": 0.44, "below_conduction_band_eV": 0.65}, {"charges": "+1/0", "above_valence_band_eV": 0.83, "below_conduction_band_eV": 0.25}], "capture_of_a_carrier": {"charge_before": 2, "captures": "electron", "zero_phonon_line_eV": 0.65, "relaxation_energy_eV": 0.08, "mean_phonon_energy_meV": 42, "huang_rhys_factor": null, "classical_barrier_to_nonradiative_capture_eV": null, "emission_peak_if_radiative_eV": 0.57, "emission_width_at_300_K_eV": 0.16}}, "measured": ["Measured on Si (Fd-3m): defect level below the conduction band 306.7 meV, or 0.3067 eV (for Se, double donor, neutral centre (0/+), isolated, ground state 1s(A1)).", "Measured on Si (Fd-3m): defect level below the conduction band 0.31 eV (for Se, substitutional double donor, first ionization (0/+)).", "Measured on Si (Fd-3m): defect level below the conduction band 306.7 meV (for Se, donor, optical ionisation energy).", "Measured on Si (Fd-3m): defect level below the conduction band 0.3 eV (for Se, donor, neutral substitutional Se (B-center), DLTS).", "Measured on Si (Fd-3m): defect level below the conduction band 0.3 eV (for Se, double donor, D0 to D+, DLTS).", "Measured on Si (Fd-3m): defect level below the conduction band 593.3 meV (for Se, double donor, +/2+, isolated, ground state 1s(A1)).", "Measured on Si (Fd-3m): defect level below the conduction band 300 meV (for Se, donor, thermal ionisation energy).", "Measured on Si (Fd-3m): defect level below the conduction band 306.7 meV (for Se, double donor, 0/+, isolated, ground state 1s(A1)).", "Measured on Si (Fd-3m): defect level below the conduction band 306.63 meV, or 0.30663 eV (for Se, double donor, neutral (0/+), ground state 1s(A1), isolated tetrahedral site, absorption).", "Measured on Si (Fd-3m): defect level below the conduction band 306.63 meV (for Se, neutral substitutional donor, ground state 1s(A1), photothermal ionisation spectroscopy)."], "structure": {"origin_choice": 2, "cell": {"a": 5.444}, "sites": [["Si", "8a", 0.125, 0.125, 0.125]], "relaxed_in": "r²SCAN", "starting_structure": "a measured one from the Crystallography Open Database"}, "ground_state": {"method": "r²SCAN", "program": "our DFT code", "energy_above_hull_meV_per_atom": 0, "magnetic_order": "none"}, "notes_on_the_results": {"notes": ["VASP then relaxed the perfect cell and three of the defect's structures in DD-RSH-CAM, on the same lattice. The perfect cell's atoms hardly moved. The valence-band top is the perfect cell's highest level, moved by DD-RSH-CAM's own step from its k-point to the true top, and the gap of 1.1 eV is DD-RSH-CAM's by our DFT code. The step from the perfect cell's highest filled level to the valence-band top is 0.21 eV, by two DD-RSH-CAM runs in our DFT code on r²SCAN's structures: the perfect supercell at its one k-point, and the crystal's own cell on a k-mesh. Having only one k-point shifts that level, usually downwards through the exact exchange, and counting the step from it cancels that error. DD-RSH-CAM's share of exact exchange falls from 100% at short range to 8% at long range, which is the inverse of the crystal's electronic permittivity, and is half way between at 0.4 Å.", "With r²SCAN, VASP also relaxed the states that are stable or nearly so in a larger supercell, of 128 atoms whose images lie 15.4 Å apart, and corrected them likewise. That changed their energies by −0.01 eV at +2, +0.03 eV at +1 and −0.01 eV at 0. DD-RSH-CAM wasn't run in that cell, and its energies at those charges are given the same changes.", "As the Fermi level rises through the gap, the defect's charge goes from +2 to +1, then 0. (+2/+1) lies 0.44 eV above the valence-band top and 0.65 eV below the conduction-band bottom. (+1/0) lies 0.83 eV above the valence-band top and 0.25 eV below the conduction-band bottom. No negative state was found to be stable in the gap.", "Counting from the valence-band top, the study from r²SCAN's energies, in HSE06's gap of 1.1 eV, has (+2/+1) at 0.43 eV; (+1/0) at 0.86 eV. That puts (+2/+1) 0.72 eV and (+1/0) 0.28 eV below HSE06's conduction-band bottom.", "At a charge of +2, it has 4 Si at 2.51 Å, where Si had 4 Si at 2.36 Å. At a charge of +1, with one unpaired electron and 69% of the atoms' spin on two Si and one Se, it has 4 Si at 2.48 to 2.54 Å, where Si had 4 Si at 2.36 Å. At a charge of 0, it has 4 Si at 2.47 to 2.56 Å, where Si had 4 Si at 2.36 Å.", "The defect's own relaxation in DD-RSH-CAM gained 0.00 eV at +2, 0.01 eV at +1 and 0.00 eV at 0.", "At a charge of +2 the defect can capture an electron from the conduction-band bottom, which frees 0.65 eV. The atoms then move, by 1.1 amu^½ Å in mass-weighted distance, and give 0.08 eV to phonons, so the emission peaks at 0.57 eV. By the forces that set off that motion, the phonons' mean energy is 42 meV. That makes the band 0.13 eV wide at half its height in the cold, and 0.16 eV at 300 K. The classical barrier to capture and the Huang–Rhys factor are too sensitive to the small forces that were left on the initial structure to be given. Any error in DD-RSH-CAM's gap passes into these energies. Stiff modes rule the phonons' mean energy, so a Huang–Rhys factor made from it would be a lower bound. This hybrid's light wasn't checked against measurement.", "No run was made at a negative charge, since the search stops where PBEsol shows no level of the defect's own for more electrons, so such a state isn't ruled out.", "The remaining notes are on the crystal's structure and ground state.", "At its size, the gap in r²SCAN is typically 20 to 40% too narrow, by our tests, and can be under half the real one."]}, "run_times": {"this_property": ["Our DFT code, r²SCAN DFPT permittivity and Born charges with their ground state (2 atoms, 7×7×7 k-mesh, 12×12×12 k-mesh for the density and further k-points of its own for the field's response): 10 s on 4 vCPUs (Intel Xeon).", "Our DFT code, RPA@r²SCAN dielectric matrix at one q-point with its ground state (2 atoms, 2×2×2 k-mesh, 362 empty bands, 150 eV screening cutoff): 2 s on 4 vCPUs (Intel Xeon).", "Our DFT code, DD-RSH-CAM single point (2 atoms, 7×7×7 k-mesh): 3 s on 16 vCPUs (Intel Xeon).", "Our DFT code, DD-RSH-CAM's screened stand-in single point with band energies (2 atoms, 7×7×7 k-mesh, bands at 3 k-points): 5 s on 16 vCPUs (Intel Xeon).", "Our DFT code, r²SCAN single point (2 atoms, 6×6×6 k-mesh): 5 s on 4 vCPUs (Intel Xeon).", "Our DFT code, HSE06 single point with band energies (2 atoms, 7×7×7 k-mesh, bands at 3 k-points): 4 s on 16 vCPUs (Intel Xeon).", "Our DFT code, r²SCAN single point with band energies (2 atoms, 432 k-points, bands at 4 k-points): 5 s on 4 vCPUs (Intel Xeon).", "Our DFT code, r²SCAN DFPT Γ-point phonons, permittivity and Born charges with their ground state (2 atoms, 7×7×7 k-mesh, 12×12×12 k-mesh for the density and further k-points of its own for the field's response): 14 s on 4 vCPUs (Intel Xeon).", "pydefect, finite-size charge corrections, 11 runs: 2 s each on 4 vCPUs (Intel Xeon), summing to 22 s.", "Our DFT code, DD-RSH-CAM single point of the perfect supercell for the step to the valence-band top (54 atoms, 1 k-point): 14 s on 16 vCPUs (Intel Xeon).", "Our DFT code, DD-RSH-CAM single point with band edges for the step to the valence-band top (2 atoms, 576 k-points): 33 s on 16 vCPUs (Intel Xeon).", "Its runs, timed or not, include those on the perfect crystal, and the semilocal search for the defect's structures."]}}